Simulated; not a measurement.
{"formula": "VSe2", "space_group": "P-3m1", "property": "relaxed structure and ground state", "method": {"name": "r²SCAN", "program": "dft", "in_general": "The crystal is relaxed with density functional theory in a plane-wave PAW code, using r²SCAN, a meta-GGA functional, with spin. DFT starts from a learned potential's guess (PET-MAD or PET-OMat) where that lies near the starting structure, and from the starting structure too where the guess goes far. A few collinear magnetic orders are tried wherever a moment survives, and the relaxation keeps the starting symmetry unless such an order lowers it. All this is at 0 K, for perfectly ordered crystals, without zero-point energy, spin–orbit coupling, a Hubbard U or long-range dispersion forces.", "caveats": ["In our tests r²SCAN made most magnetic metals' net moments too large, a few by over half. A weak moment can be several times too large, and even a large one may not be real.", "The ground state's runs didn't search the filling of the open d or f shell, so a state of lower energy, perhaps with a gap, may have been missed."]}, "notes": ["In our tests r²SCAN made most magnetic metals' net moments too large, a few by over half. A weak moment can be several times too large, and even a large one may not be real."], "caution": "Some of these results are doubtful; see the notes after them.", "values": {"volume_Å3_per_atom": 21.59, "density_g_per_cm3": 5.36, "formation_energy_eV_per_atom": -0.839, "cohesive_energy_eV_per_atom": 4.08, "band_gap_eV": 0.0, "magnetic_order": "ferromagnetic", "net_spin_moment_μB_per_formula_unit": 1.08, "largest_atomic_spin_moment_μB": 1.25}, "structure": {"cell": {"a": 3.421, "c": 6.389}, "sites": [["V", "1a", 0, 0, 0], ["Se", "2d", "1/3", "2/3", 0.2395]], "relaxed_in": "r²SCAN", "starting_structure": "a calculated one from the Materials Project", "before_relaxation": {"space_group": "P-3m1", "cell": {"a": 3.426, "c": 6.35}, "sites": [["V", "1a", 0, 0, 0], ["Se", "2d", "1/3", "2/3", 0.2413]]}}, "notes_on_the_results": {"notes": ["Relaxed VSe₂: space group P-3m1, 3 atoms in the primitive cell, 21.59 Å³ per atom, 5.36 g/cm³", "Neighbours: V has 6 Se at 2.50 Å [VSe₆ octahedron, angles 86 to 94°]. Se has 3 V at 2.50 Å. The shortest V–V distance is 3.42 Å.", "The strongest bonds, judged by their lengths, form layers, and the shortest contact between those is Se–Se at 3.87 Å.", "DFT ends in this structure both from the starting structure and from a learned potential's guess.", "Formation energy: −0.839 eV per atom, from bcc V (space group Im-3m) and trigonal Se (space group P3_121).", "Magnetism: undecided, since the lowest states are too close to rank with confidence. One has opposed spins and no net moment, and the results here are for another, which is ferromagnetic, with a net moment of 1.08 μB per formula unit (μ₀M = 0.195 T). The moments within atomic spheres, whose radii are about 0.4 of each atom's shortest bond and so grow with it, are V 1.25, Se −0.13 μB.", "This is the lowest state found from nine collinear starts. On the structure relaxed from parallel spins, rougher runs with fewer k-points give the states these energies in meV per V, by the share of V–V pairs that are opposed: parallel, 0; none at 3.42 Å, none at 5.93 Å and all at 6.38 Å, +2.2; 2/3 at 3.42 Å, 2/3 at 5.93 Å and half at 6.38 Å, +43; 2/3 at 3.42 Å, 2/3 at 5.93 Å and all at 6.38 Å, +43. With each relaxed and with the full k-points, the best other state lies 2.0 meV per V higher. The list leaves out further states, from +43 up.", "Band gap (r²SCAN): none, so it is a metal. The density of states at the Fermi level, averaged over about 0.1 eV, is 0.43 per eV per atom. Its spin polarisation is 82%, in favour of the majority spin."]}, "run_times": {"this_calculation": ["r²SCAN single point, 7 runs: from 3 s (3 atoms, 196 k-points, spin-polarised) to 13 s (6 atoms, 288 k-points, spin-polarised, light settings) on 4 vCPUs, summing to 49 s.", "r²SCAN single point, 4 runs (12 atoms, 144 k-points, spin-polarised, light settings): 5 to 7 s each on 16 vCPUs (AMD EPYC), summing to 25 s.", "r²SCAN relaxation, 3 runs (3 atoms, spin-polarised): from 5 s (243 k-points, 3 steps) to 14 s (576 k-points, 9 steps) on 4 vCPUs (AMD EPYC), summing to 29 s.", "r²SCAN relaxation, 7 runs (spin-polarised): from 15 s (3 atoms, 3,993 k-points, 6 steps) to 1.7 min (12 atoms, 192 k-points, 7 steps) on 16 vCPUs, summing to 5.3 min.", "r²SCAN single point with band energies (3 atoms, 4,608 k-points, bands at 348 k-points, spin-polarised): 21 s on 16 vCPUs (Intel Xeon).", "Together these used 1.7 vCPU-hours."]}}